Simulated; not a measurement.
{"formula": "MgCd4O5", "space_group": "I4/m", "property": "lattice thermal conductivity", "of": {"temperature_K": 600}, "method": {"name": "the phonons' Boltzmann equation with three-phonon, four-phonon and isotope scattering, and wave-like tunnelling between branches, on forces from r²SCAN", "program": "The DFT code, phono3py 4.13 and FourPhonon 1.3, with our own scripts for the force constants", "known_error": "In our tests near 300 K, some in PBEsol, crystals that were too anharmonic for this method or had imaginary modes came out at 0.3 to 4 times the measured value."}, "notes": ["Mg and Cd are ordered here on sites with like surroundings, over which a real sample may mix them at random. The conductivity is the ordered model's. Scattering by disorder is left out, so the disordered alloy's may be several times lower, above all where it mixes unlike masses.", "An element's sites are numbered in the order in which the structure lists them.", "Wavevectors q are in the reciprocal axes of the conventional cell.", "The remaining notes are on the crystal's structure and ground state.", "The gap of an oxide of Zn, Cd, In or tetravalent Sn in r²SCAN is often half the real one."], "caution": "Some of these results are doubtful; see the notes after them.", "structure": {"cell": {"a": 7.316, "c": 4.623}, "sites": [["Mg", "2a", 0, 0, 0], ["Cd", "8h", 0.2016, 0.4023, 0], ["O", "2b", 0, 0, 0.5], ["O", "8h", 0.0878, 0.7193, 0]], "relaxed_in": "r²SCAN", "starting_structure": "a calculated one from the Alexandria database"}, "values": {"conductivity_W_per_m_K": null}, "ground_state": {"method": "r²SCAN", "program": "dft", "energy_above_hull_meV_per_atom": 45, "magnetic_order": "none"}, "notes_on_the_results": {"notes": ["The conductivity isn't settled, since at 600 K the calculated widths of its phonons are on average 26.6% of their frequencies, counting none as over 100%, and we trust this perturbation theory only up to 8%. Without four-phonon scattering, whose calculated rates are unsure once they are so high, the mean width would be 12.2%. The fitted force constants give no imaginary phonon.", "The solution itself came to 1.80 W/(m K), as a mean over directions. That and the figures below may be far off, and count as no values. In our tests, crystals that were too anharmonic mostly came out at 0.4 to 0.9 times their measured conductivities, but CuI at 4 times. The force constants were fitted to the forces in 128 randomly displaced supercells, with Born charges found by perturbation theory with r²SCAN.", "By direction, the solution came to 1.88 W/(m K) in the plane of a and b, and 1.63 along c.", "The heat capacity is 3.23 MJ/(m³ K). In displacements as large as classical thermal motion's, the cubic forces are 28% of the harmonic ones. The strongest bonds set that figure, which says little of a loosely held atom. Over all the modes, most of which carry little heat, the phonons' widths are on average 26.6% of their frequencies, and would be 12.2% without four-phonon scattering. Four-phonon collisions make 26% of the scattering of those that carry the heat.", "Half of the heat is carried by phonons below 37 cm⁻¹, and nine tenths below 153, in a spectrum that reaches 517 and whose widest gap runs from 195 to 223. Half is carried by free paths of over 33 nm, in modes that hold 0.15% of the heat capacity. Half is carried by phonons that are faster than 2.8 km/s, and half by those that live longer than 8.4 ps. These medians follow whichever modes still carry the heat, so more scattering can raise them.", "By frequency, in steps of 50 cm⁻¹ from zero, the shares of the heat are 60, 26, 3, 2, 0, 2 and 3%, with 3% above 350. By branch, counted from the lowest at each wavevector, the first 6 carry 21, 48, 17, 1, 0 and 0%, and the other 24 together 12%.", "These are the 8 modes with the largest shares of the heat on this mesh of 882 wavevectors, each with its number of equivalent wavevectors, its frequency, speed and lifetime, and their joint share: branch 2 at q = (1/7, 0, 0), ×4, 19 cm⁻¹, 2.9 km/s, 98 ps, 16.2%; branch 2 at q = (1/7, 1/7, 0), ×4, 26 cm⁻¹, 2.8 km/s, 56 ps, 8.0%; branch 3 at q = (1/7, 0, 0), ×4, 35 cm⁻¹, 5.3 km/s, 9.4 ps, 5.4%; branch 1 at q = (0, 0, 1/9), ×2, 23 cm⁻¹, 2.8 km/s, 34 ps, 4.5%; branch 2 at q = (0, 0, 1/9), ×2, 23 cm⁻¹, 2.8 km/s, 34 ps, 4.5%; branch 2 at q = (1/7, 0, 1/9), ×8, 29 cm⁻¹, 2.8 km/s, 13 ps, 4.2%; branch 1 at q = (1/7, 0, 0), ×4, 19 cm⁻¹, 2.9 km/s, 19 ps, 3.1%; branch 3 at q = (1/7, 1/7, 0), ×4, 50 cm⁻¹, 5.2 km/s, 5.8 ps, 2.9%. The modes nearest Γ also stand for the longer waves that the mesh misses, so their shares, and those of the lowest frequencies, depend on the mesh. The four-phonon rates are sampled at random, so the lifetime and share of a mode that is scattered mostly that way can be far off.", "It would be 39% higher without four-phonon scattering, the same with one isotope of each element, and 2% higher by relaxation times. Tunnelling between modes gives 33% of it, or 0.60 W/(m K), which is left out of the shares of the heat above. Our own correction for the longest sound waves, which phono3py's mesh samples poorly, gives 14% of the conductivity. In grains of 100 nm, whose walls scatter every phonon, it is 1.41 W/(m K), or 78% as much. Of the heat in those grains, tunnelling aside, half is carried below 56 cm⁻¹ and nine tenths below 282, and the lowest three branches carry 79%. With the bulk crystal's tunnelling, the conductivity within such a grain is 1.40 W/(m K) along a, 1.40 along b and 1.43 along c. Tunnelling isn't calculated again for the mean values without four-phonon scattering, with one isotope of each element and in grains, but is held at 0.60 W/(m K).", "By the fitted force constants, the lowest optical mode at Γ is 107 cm⁻¹, moving the atoms mostly along c, with 52% of its kinetic energy on O (49% on O1) and 48% on Mg; and the lowest mode of the waves that double the cell, at q = (1/2, 1/2, 0), is 75 cm⁻¹, moving the atoms mostly perpendicular to c, with 97% of its kinetic energy on Cd.", "At 600 K its phonons are strongly damped. Heat then also shifts their frequencies, which is left out, and can change the value by a third or more.", "A separate calculation of its harmonic spectrum, by frozen waves, found no imaginary mode at its own wavevectors."]}, "run_times": {"this_property": ["Drawing of randomly displaced supercells: 2 s on 4 vCPUs (AMD EPYC).", "r²SCAN single point, 78 runs: from 14 s (30 atoms, 12 k-points) to 49 s (50 atoms, 2×2×2 k-mesh) on 4 vCPUs (AMD EPYC), summing to 38 min.", "r²SCAN single point, 54 runs: from 10 s (50 atoms, 9 k-points) to 43 s (50 atoms, 3×3×3 k-mesh) on 16 vCPUs (AMD EPYC), summing to 14 min.", "r²SCAN DFPT permittivity and Born charges with their ground state (10 atoms, 160 k-points, further k-points of its own for the field's response): 31 s on 16 vCPUs (AMD EPYC).", "phono3py and FourPhonon, phonon Boltzmann transport with three-phonon scattering and randomly sampled four-phonon processes, after a fit of force constants to given forces (10 atoms, 882 three-phonon q-points): 3.2 min on 16 vCPUs (AMD EPYC).", "Together these used 7.3 vCPU-hours."]}}